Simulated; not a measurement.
{"formula": "Ca3Pd4Ga4", "space_group": "I-43m", "property": "electric field gradients and quadrupole couplings", "method": {"name": "r²SCAN", "program": "our DFT code", "known_error": "In our tests on 74 crystals, 83 quadrupole couplings of various elements lay typically 10% from the measured ones, and within 25% four times in five, though small ones can be far off."}, "notes": ["The gradients are for atoms at rest. Vzz is the tensor's principal value of largest size. A coupling is the size of eQVzz/h, for the isotope's tabulated quadrupole moment Q (Stone, IAEA, INDC(NDS)-0833, 2021).", "The gradient at Pd is what is left of large parts that cancel. In our repeats of gradients over 0.3 × 10²¹ V/m² that passed our other checks, our DFT code's and VASP's sizes differed by over a quarter at 3 of 36 sites of Pd and 12 of 55 of Pt."], "caution": "Some of these results are doubtful; see the notes after them.", "structure": {"cell": {"a": 7.699}, "sites": [["Ca", "6b", 0, 0.5, 0.5], ["Pd", "8c", 0.1344, 0.1344, 0.1344], ["Ga", "8c", 0.313, 0.313, 0.313]], "relaxed_in": "r²SCAN", "starting_structure": "a calculated one from the Alexandria database"}, "values": {"sites": {"Ca": {"Vzz_1e21_V_per_m2": -5.52, "asymmetry": 0.0, "isotope": "43Ca", "quadrupole_coupling_size_MHz": 5.45, "highest_NQR_line_MHz": 1.17}, "Pd": {"Vzz_1e21_V_per_m2": -1.51, "asymmetry": 0.0, "isotope": "105Pd", "quadrupole_coupling_size_MHz": 24.1, "highest_NQR_line_MHz": 7.24}, "Ga": {"Vzz_1e21_V_per_m2": -8.89, "asymmetry": 0.0, "Vzz_axis": "along ⟨111⟩ (towards a neighbouring Pd)", "isotope": "69Ga", "quadrupole_coupling_size_MHz": 36.8, "highest_NQR_line_MHz": 18.4}}}, "ground_state": {"method": "r²SCAN", "program": "our DFT code", "energy_above_hull_meV_per_atom": 27, "magnetic_order": "none"}, "notes_on_the_results": {"notes": ["Among the atoms of Ga, Vzz lies along 4 different directions.", "By Löwdin's projections, Ga's p orbital along the axis of Vzz holds 0.83 electrons, and the two across it 0.78 each on average. These counts move charge from anions to cations, so they compare only between sites with like neighbours, and to about 0.03 electron. In our tests an imbalance of under 0.2 electron followed the gradient poorly.", "At Ca and Pd, a coarser mesh of k-points may change the gradient by up to a quarter, or by 0.04 × 10²¹ V/m² where it is small."]}, "run_times": {"this_property": ["Our DFT code, r²SCAN single point with electric field gradients, 2 runs (11 atoms): 20 s (8×8×8 k-mesh) and 26 s (10×10×10 k-mesh) on 4 vCPUs (AMD EPYC).", "Our DFT code, r²SCAN single point (11 atoms, 8×8×8 k-mesh): 26 s on 4 vCPUs (AMD EPYC).", "Together these used 4.8 vCPU-minutes."]}}